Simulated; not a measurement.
{"formula": "AgMoSbO6", "space_group": "P-31c", "property": "electric field gradients and quadrupole couplings", "method": {"name": "r²SCAN", "program": "dft", "known_error": "In our tests on 74 crystals, 83 quadrupole couplings of various elements lay typically 10% from the measured ones, and within 25% four times in five, though small ones can be far off."}, "notes": ["The gradients are for atoms at rest. Vzz is the tensor's principal value of largest size. A coupling is the size of eQVzz/h, for the isotope's tabulated quadrupole moment Q (Stone, IAEA, INDC(NDS)-0833, 2021).", "Spin–orbit coupling is left out, which can move the gradients at and beside Sb. In our tests it moved some heavy elements' by next to nothing, and Bi's in Bi₂Se₃ by over half.", "The remaining notes are on the crystal's structure and ground state.", "r²SCAN puts Cu's and Ag's filled d levels too high, so such a compound's gap is typically 0.8 to 1.5 eV too narrow, and can close."], "caution": "Some of these results are doubtful; see the notes after them.", "values": {"sites": {"Ag": {"Vzz_1e21_V_per_m2": 2.18, "asymmetry": 0.0}, "Mo": {"Vzz_1e21_V_per_m2": 3.89, "asymmetry": 0.0, "isotope": "95Mo", "quadrupole_coupling_size_MHz": 2.07, "highest_NQR_line_MHz": 0.62}, "Sb": {"Vzz_1e21_V_per_m2": 1.67, "asymmetry": 0.0, "Vzz_axis": "along c", "isotope": "121Sb", "quadrupole_coupling_size_MHz": 21.9, "highest_NQR_line_MHz": 6.56}, "O": {"Vzz_1e21_V_per_m2": 4.77, "asymmetry": 0.95, "isotope": "17O", "quadrupole_coupling_size_MHz": 2.95, "highest_NQR_line_MHz": 0.786}}}, "structure": {"cell": {"a": 5.264, "c": 9.94}, "sites": [["Ag", "2b", 0, 0, 0], ["Mo", "2c", "1/3", "2/3", 0.25], ["Sb", "2d", "2/3", "1/3", 0.25], ["O", "12i", 0.0086, 0.388, 0.1418]], "relaxed_in": "r²SCAN", "starting_structure": "a calculated one from the Alexandria database"}, "ground_state": {"method": "r²SCAN", "program": "dft", "energy_above_hull_meV_per_atom": 115, "magnetic_order": "none"}, "notes_on_the_results": {"notes": ["By Löwdin's projections, Sb's p orbital along the axis of Vzz holds 0.56 electrons, and the two across it 0.58 each on average. These counts move charge from anions to cations, so they compare only between sites with like neighbours, and to about 0.03 electron. In our tests an imbalance of under 0.2 electron followed the gradient poorly.", "Where the asymmetry is near 1, Vzz's sign and axis say little."]}, "run_times": {"this_property": ["r²SCAN single point with electric field gradients (18 atoms, 196 k-points): 13 s on 4 vCPUs (AMD EPYC).", "r²SCAN single point (18 atoms, 196 k-points): 20 s on 4 vCPUs (AMD EPYC).", "Together these used 2.2 vCPU-minutes."]}}